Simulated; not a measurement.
{"formula": "AuGa2", "space_group": "Fm-3m", "property": "the elastic constants, and the bulk, shear and Young's moduli, in a hybrid", "method": {"name": "small strains in a hybrid, starting from the crystal as relaxed in B3LYP", "program": "dft", "run_in": "B3LYP", "as_run": ["The DFT code strained the relaxed crystal in B3LYP. Its stresses are corrected for a coarse k-mesh by runs of r²SCAN. r²SCAN has next to no gap there, so a second coarse mesh checks that correction. With unscreened exchange a metal's shear constants may be further off."], "in_general": "The crystal is strained slightly along each independent direction, in the hybrid that relaxed it and its own magnetic order. Each cell's atoms are relaxed on a coarse k-mesh, and r²SCAN's change of stress on a fine one corrects for that, except in a magnetic or correlated insulator, or where a strain nearly closes r²SCAN's gap. The moduli are Hill's means at 0 K. The DFT code relaxes the crystal and each strained cell's atoms, and gives the stresses. Our own scripts combine them and fit the constants.", "caveats": ["Those differ slightly, which adds to the error of any difference between the runs, and can by itself fail a check."]}, "caution": "Some of these results are doubtful; see the notes after them.", "values": {"bulk_modulus_in_GPa": 53, "shear_modulus_in_GPa": 15, "Young's_modulus_in_GPa": 42}, "structure": {"cell": {"a": 6.319}, "sites": [["Au", "4a", 0, 0, 0], ["Ga", "8c", 0.25, 0.25, 0.25]], "relaxed_in": "B3LYP", "starting_structure": "a measured one from the Crystallography Open Database"}, "notes_on_the_results": {"notes": ["The DFT code strained the relaxed crystal in B3LYP. Its stresses are corrected for a coarse k-mesh by runs of r²SCAN. r²SCAN has next to no gap there, so a second coarse mesh checks that correction. With unscreened exchange a metal's shear constants may be further off.", "Elastic constants in GPa (atoms relaxed under strains of about 2%): C₁₁ = 66.6, C₁₂ = 46.4, C₄₄ = 20.4.", "A polycrystal, by Hill's mean: bulk modulus 53.1 GPa, shear modulus 15.4 GPa, Young's modulus 42.1 GPa, Poisson's ratio 0.37.", "With 512 k-points on the coarse mesh in place of 343, the bulk and shear moduli are 50.5 and 15.0 GPa, and single strains' stiffnesses move by up to 5%.", "Held at B3LYP's lattice and not its own, and with its atoms relaxed, r²SCAN gives a bulk modulus of 44.8 GPa and a shear modulus of 17.3 GPa."], "on_the_method": {"caveats": ["With 512 k-points on the coarse mesh in place of 343, the bulk and shear moduli are 50.5 and 15.0 GPa, and single strains' stiffnesses move by up to 5%."]}}, "run_times": {"this_calculation": ["r²SCAN relaxation in a fixed cell for the elastic constants (3 atoms, 17×17×17 k-mesh, 1 step): 8 s on 4 vCPUs (AMD EPYC).", "r²SCAN relaxation in a fixed cell for the elastic constants, 2 runs (3 atoms, 17×17×17 k-mesh, 3 steps): 21 to 31 s each on 16 vCPUs (AMD EPYC).", "B3LYP relaxation in a fixed cell for the elastic constants, 2 runs (3 atoms, 7×7×7 k-mesh, 3 steps): 44 to 70 s each on 16 vCPUs.", "r²SCAN single point for the elastic constants, 4 runs (3 atoms): from 5 s (7×7×7 k-mesh) to 6 s (8×8×8 k-mesh) on 4 vCPUs (AMD EPYC), summing to 22 s.", "r²SCAN single point for the elastic constants, 2 runs (3 atoms, 17×17×17 k-mesh): 23 s each on 4 vCPUs (AMD EPYC).", "B3LYP single point for the elastic constants, 2 runs (3 atoms, 8×8×8 k-mesh): 39 to 85 s each on 16 vCPUs.", "Together these used 82 vCPU-minutes."]}}